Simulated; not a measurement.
{"step": "CH3O* → HCHO* + H*", "face": "C54-TiSi₂(111)", "about": "Part of a network of reactions for the thermal atomic layer deposition of TiSi2 on itself. The slab was cut from the crystal at rev-vdW-DF2's lattice (a = 4.805, b = 8.267, c = 8.541 Å), and is 6.9 Å thick, with its lowest 42% of atoms held and Si outermost. In rev-vdW-DF2 it had the lowest surface energy of 26 endings of 9 low-index faces that aren't polar, each in its smallest cell, at chemical potentials midway between those of the film's equilibria with its two neighbouring solids. In rev-vdW-DF2's tests of this slab with Cl, CO and an adatom, a finer k-mesh than the energies' moved an energy of adsorption by up to 0.01 eV (1.1%), a wider cell (where the site was the same) by 0.006 eV (0.5%), and more held layers by 0.04 eV (3.5%), where the percentages are of those energies' mean size. The film is taken to be this form of the crystal, though it may grow in another, or be amorphous.", "method": "Plane-wave PAW DFT in our DFT code. rev-vdW-DF2 made the structures and vibrations, from starts that learned potentials proposed, and r²SCAN+rVV10, optB88-vdW and RPBE are single points on those structures. optB88-vdW is close kin to rev-vdW-DF2, so their agreement shows little, and RPBE has no dispersion, so it binds large fragments too weakly. A star marks what is adsorbed. Each fragment is alone in its cell on a clean face, where a film that grows is crowded and rough. Energies are electronic, with no zero-point energy unless they say so. The slab is Ti24Si48, with its lowest 30 atoms held, in a cell of 1.36 nm² by 25 Å, with a dipole correction. Its k-mesh is 2×2 shifted for structures and 3×3 for energies, which are extrapolated from a Gaussian smearing of 0.2 eV. Each energy had a search for lower electronic states. rev-vdW-DF2's also tested for a magnet, and the other methods have spin only where it found one. Wavenumbers are with the slab held still, so by the reduced mass the stretch of a bond to one of its atoms is too low, by up to about half where that atom is much the lighter. Reactants and products are each at their lowest found, and apart, from runs that aren't among those timed here. Atoms count as bonded within 1.22 times the sum of their covalent radii plus 0.1 Å, and hollows of different stacking aren't told apart.", "search": "The learned potential PET-MAD began 18 scans and 40 guesses with the bonds half made, and refined the lowest, which it also tried at 24 other places. Another learned potential climbed from 32 copies of the lowest tops. DFT tried 3 of the lowest paths, and a lower one may exist. Moves between sites and conformers are taken to be faster than the step. One calculator jumped between all these structures, which is the likely cause of any warning on its trajectory's energy.", "known_errors": ["Against 15 barriers of small molecules on Ru, Rh, Ir and NiAl, derived from measurements (three are those of functionals that match molecular beams, one of them RPBE), the mean absolute error was 0.41 eV (46% of the mean size) in rev-vdW-DF2, 0.50 (55%) in r²SCAN+rVV10, 0.35 (39%) in optB88-vdW and 0.16 (18%) in RPBE. On average rev-vdW-DF2 put the 7 from the gas 0.56 eV (77%) too low, the 5 splittings on the surface 0.29 eV (31%) too low and the 3 recombinations 0.28 eV (22%) too high. In rev-vdW-DF2, 29 differences between them of over 0.2 eV (0.87 on average) were 58% off, and 86% had the right sign. So rev-vdW-DF2 missed our pass mark (0.2 eV and 25%, with differences under 50% off and 85% right in sign). RPBE met it. Trends between faces are barely tested. No measured case had a halogen, a precursor or a large ligand, or was on Mo or a silicide.", "A random 162 steps were searched again on PET-MAD alone, about three times as hard and from another seed. In rev-vdW-DF2 its top was over 0.1 eV lower (about 14% of a typical barrier) in 24, and that much higher in 11. Only 10 of the lower ones were converged saddles that lead to the products, and those were at most 0.5 eV lower.", "As a test of the program alone, VASP made r²SCAN+rVV10 single points on the same structures for 1099 steps of smaller fragments without spin. Its barriers differed from our DFT code's by a mean 0.004 eV (0.6% of their mean size), and by at most 0.03."], "outcome": "The top is a saddle that was converged on DFT's forces, with a negative curvature along its mode. DFT relaxations from its two sides gave the structures before and after it. Those could stop at 0.05 eV/Å, so either may be a shelf and no true minimum.", "top_above_the_reactants_eV": {"rev-vdW-DF2": 1.35, "r²SCAN+rVV10": 1.42, "optB88-vdW": 1.41, "RPBE": 1.3, "range": "0.12 eV, 9% of their mean size (0.07 eV without RPBE)"}, "reaction_energy_eV": {"rev-vdW-DF2": 0.41, "r²SCAN+rVV10": 0.4, "optB88-vdW": 0.44, "RPBE": 0.58, "range": "0.18 eV, 39% of their mean size (0.04 eV without RPBE)", "signs": "agree"}, "rates": {"about": "By transition-state theory, at kT/h over the highest in free energy of the top and the two sides, with no tunnelling, diffusion or count of equivalent paths. Where two fragments meet, a constant is per site, and is to be multiplied by both coverages. The adsorbate's atoms vibrate harmonically on a rigid slab, with imaginary modes and those under 50 cm⁻¹ raised to that, which understates the entropy of what is loosely bound.", "°C": [200, 300, 400], "forward": {"rev-vdW-DF2_zero_point_change_to_the_top_eV": -0.17, "rev-vdW-DF2_prefactor_over_the_top_at_300_°C_per_s": "1.6e+12", "log10_rate_constant_per_s": {"rev-vdW-DF2": [-0.4, 1.8, 3.4], "r²SCAN+rVV10": [-1.1, 1.2, 2.9], "optB88-vdW": [-1.0, 1.3, 3.0], "RPBE": [0.1, 2.3, 3.8], "range": [1.2, 1.1, 0.9], "range_without_RPBE": [0.7, 0.6, 0.5]}}, "backward": {"rev-vdW-DF2_zero_point_change_to_the_top_eV": -0.04, "rev-vdW-DF2_prefactor_over_the_top_at_300_°C_per_s": "1.4e+13", "log10_rate_constant_per_s": {"rev-vdW-DF2": [3.5, 5.2, 6.5], "r²SCAN+rVV10": [2.7, 4.6, 5.9], "optB88-vdW": [3.2, 5.0, 6.2], "RPBE": [5.8, 7.1, 8.0], "range": [3.1, 2.5, 2.1], "range_without_RPBE": [0.8, 0.6, 0.6]}}}, "in_rev-vdW-DF2": {"apart": {"CH3O*": "O to 1 Si and 1 Ti", "HCHO*": "C to 1 Si and 1 Ti; O to 1 Si and 1 Ti", "H*": "H to 1 Si and 1 Ti"}, "along_the_path": {"before": {"eV_against_the_top_on_the_structures_mesh": -1.15, "parting_C1–H3_Å": 1.1, "bonded": "O to 1 Si"}, "top": {"eV_against_the_top_on_the_structures_mesh": 0.0, "parting_C1–H3_Å": 1.79, "bonded": "C to 1 Si and 1 Ti; H to 1 Si and 1 Ti; O to 1 Si"}, "after": {"eV_against_the_top_on_the_structures_mesh": -0.22, "parting_C1–H3_Å": 2.57, "bonded": "C to 1 Si and 1 Ti; H to 1 Si and 1 Ti; O to 1 Si"}}, "at_the_top": {"bonds_to_the_slab_Å": {"C1–Si(s)": [2.32], "C1–Ti(s)": [2.49], "H3–Si(s)": [1.71], "H3–Ti(s)": [1.84], "O5–Si(s)": [1.68]}, "own_bonds_Å": {"C1–H2": 1.1, "C1–H4": 1.1, "C1–O5": 1.43}, "bader_charge_e": -1.45, "bader_charges_e": {"C1": 0.2, "H2": 0.03, "H3": -0.41, "H4": 0.03, "O5": -1.29}, "work_function_eV": {"clean": 4.68, "with_it": 4.77}, "d_band_centre_of_the_bonded_atoms_when_clean_eV": 1.13, "largest_move_of_a_slab_atom_Å": 0.32, "wavenumbers_cm-1": "473i 129 161 285 368 592 630 865 931 1105 1165 1391 1475 2926 2998", "structure_Å": "C1 0.00 0.00 1.54; H2 -0.61 0.91 1.62; H3 1.42 -0.30 0.48; H4 0.83 0.04 2.26; O5 -0.77 -1.18 1.76; Ti(s) 0.42 0.42 -0.88; Si(s) -1.14 -1.45 0.14; Si(s) 2.38 -1.08 -0.69"}}, "run_times": ["a search for a fragment's poses with the learned potential PET-MAD (77 atoms): 127 s on 16 vCPUs (AMD EPYC).", "a search for a step's saddles with the learned potential PET-MAD (77 atoms): 939 s on 16 vCPUs (AMD EPYC).", "rev-vdW-DF2 search for a saddle and its ends in our DFT code, with the learned potential PET-MAD choosing the steps (77 atoms): 2,683 s on 16 vCPUs (Intel Xeon).", "rev-vdW-DF2 relaxation of a slab in our DFT code (72 atoms): 25 s on 16 vCPUs (AMD EPYC).", "rev-vdW-DF2 single point on a slab in our DFT code, with a search for lower electronic states, 3 runs (72 to 77 atoms): 14 to 514 s each on 16 vCPUs (AMD EPYC, Intel Xeon).", "r²SCAN+rVV10 single point on a slab in our DFT code, with a search for lower electronic states, 2 runs (72 to 77 atoms): 85 to 307 s each on 16 vCPUs (AMD EPYC).", "optB88-vdW single point on a slab in our DFT code, with a search for lower electronic states, 2 runs (72 to 77 atoms): 27 to 68 s each on 16 vCPUs (AMD EPYC, Intel Xeon).", "RPBE single point on a slab in our DFT code, with a search for lower electronic states, 2 runs (72 to 77 atoms): 19 to 67 s each on 16 vCPUs (AMD EPYC, Intel Xeon).", "searches for saddles and their ends with a learned potential, and not DFT (77 atoms): 7 s on one shared H100.", "rev-vdW-DF2 force constants of an adsorbate by finite differences in our DFT code (77 atoms): 721 s on 16 vCPUs (Intel Xeon)."]}